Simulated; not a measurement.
{"formula": "BaLa2Se4", "space_group": "Pnma", "property": "spin–orbit splittings at the band edges", "method": {"name": "r²SCAN with spin–orbit coupling", "program": "dft", "known_error": "In our tests on 11 semiconductors with no atom heavier than tellurium, r²SCAN's split-off energies were typically 5% under the measured ones (in Carrier and Wei, arXiv:cond-mat/0403409), while its gaps are usually too narrow, and its spin splittings have had only one test against measurement (Sakano et al., arXiv:1205.3005)."}, "notes": ["The bands, and so the gap, were made self-consistent with spin–orbit coupling, with no atom moved.", "The crystal has an inversion, which with time reversal keeps every level twofold, so no band's spins are split.", "The remaining notes are on the crystal's structure and ground state.", "The gap in r²SCAN+rVV10 is typically 20 to 30% too narrow, by our tests."], "caution": "The crystal's structure or ground state is in some doubt; see the notes after the results.", "values": {"r²SCAN_gap_without_the_coupling_eV": 1.87, "r²SCAN_gap_with_the_coupling_eV": 1.79, "valence_top_at": "Γ", "conduction_bottom_at": "Γ", "valence_spin_splitting_meV": 0, "valence_spin_splitting_coefficient_α_eV_Å": 0, "conduction_spin_splitting_meV": 0, "conduction_spin_splitting_coefficient_α_eV_Å": 0}, "structure": {"cell": {"a": 12.42, "b": 4.46, "c": 15.631}, "sites": [["Ba", "4c", 0.2361, 0.25, 0.1573], ["La", "4c", 0.3947, 0.25, 0.4002], ["La", "4c", 0.4378, 0.25, 0.8908], ["Se", "4c", -0.0038, 0.25, 0.2814], ["Se", "4c", 0.1521, 0.25, 0.5095], ["Se", "4c", 0.2254, 0.25, 0.811], ["Se", "4c", 0.4396, 0.25, 0.5867]], "relaxed_in": "r²SCAN+rVV10", "starting_structure": "a calculated one from the Alexandria database"}, "ground_state": {"method": "r²SCAN+rVV10", "program": "dft", "energy_above_hull_meV_per_atom": 6, "magnetic_order": "none"}, "notes_on_the_results": {"notes": ["Without the coupling, neither edge is a threefold level that lies clear of the other bands, so no split-off energy is given.", "The remaining notes are on the crystal's structure and ground state.", "The crystal lies 6 meV per atom above another structure of this formula, one from the Materials Project in space group I-42d."]}, "run_times": {"this_property": ["r²SCAN single point (28 atoms, 12 k-points): 48 s on 4 vCPUs (Intel Xeon).", "r²SCAN single point (28 atoms, 60 k-points): 37 s on 16 vCPUs (Intel Xeon).", "r²SCAN single point with band energies (28 atoms, 12 k-points, bands at 36 k-points): 48 s on 16 vCPUs (Intel Xeon).", "r²SCAN single point with band energies (28 atoms, 12 k-points, bands at 4 k-points): 41 s on 4 vCPUs (Intel Xeon).", "r²SCAN+SOC single point with band energies (28 atoms, 12 k-points, with a search for the band edges over many further k-points): 75 s on 16 vCPUs (Intel Xeon).", "Together these used 49 vCPU-minutes."]}}